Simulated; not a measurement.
{"formula": "Ca3Zn4Al2", "space_group": "C2/m", "property": "relaxed structure and formation energy", "method": {"name": "r²SCAN", "program": "dft", "known_error": "On alloys and other crystals with few anions or none in our tests, it missed measured formation enthalpies by 0.05 eV per atom and volumes by 1.5% on average. Its competing phases and elements may have used any of our builds. Put on one zero, their energies agreed within 0.13 meV per atom in nine of ten, but about one magnetic run in fifty ended in another state."}, "notes": ["A learned potential took the relaxation's first steps, and DFT finished it. No distortion of lower symmetry was looked for, except any that an order of spins or orbitals brings, so the crystal may be unstable against one.", "The hull is built from a list of measured and predicted phases of these elements, in the same method. Most of those were relaxed by a learned potential and then loosely by DFT, which in a few left the potential's cell as it was.", "The states at the Fermi level are averaged over about 0.1 eV.", "A label such as Ca1 counts that element's sites, in the structure's order.", "The formation energy is relative to fcc Ca, hcp Zn and fcc Al.", "Our list of phases has no other structure of this formula, so none was compared."], "structure": {"cell": {"a": 10.936, "b": 4.467, "c": 8.57, "beta": 110.93}, "sites": [["Ca", "2a", 0, 0, 0], ["Ca", "4i", 0.3609, 0, 0.3119], ["Zn", "4i", 0.0887, 0, 0.4223], ["Zn", "4i", 0.2733, 0, 0.9353], ["Al", "4i", 0.3426, 0, 0.6767]], "relaxed_in": "r²SCAN", "before_relaxation": {"source": "a calculated one from the Alexandria database", "space_group": "C2/m", "cell": {"a": 10.992, "b": 4.508, "c": 8.663, "beta": 111.83}, "sites": [["Ca", "2a", 0, 0, 0], ["Ca", "4i", 0.3587, 0, 0.3144], ["Zn", "4i", 0.0864, 0, 0.4191], ["Zn", "4i", 0.2745, 0, 0.9352], ["Al", "4i", 0.3458, 0, 0.6794]]}}, "values": {"formation_energy_eV_per_atom": -0.313, "energy_above_hull_meV_per_atom": 21, "cohesive_energy_eV_per_atom": 2.46, "band_gap_eV": 0.0, "states_at_fermi_level_per_eV_per_atom": 0.43, "unenhanced_sommerfeld_coefficient_mJ_per_K2_per_mol_of_atoms": 1.01, "density_g_per_cm3": 3.7, "volume_Å3_per_atom": 21.72, "magnetic_order": "none", "dimensions_of_bonding": 3, "is_polar": false, "nearest_neighbours_Å": {"Zn–Al": 2.59, "Ca–Zn": 3.02}, "neighbours": {"Ca1": "8 Zn (6 at 3.23 and 2 at 3.40 Å) and 4 Al at 3.50 Å", "Ca2": "8 Zn at 3.02 to 3.43 Å, 4 Al (2 at 3.18, 1 at 3.20 and 1 at 3.21 Å) and 1 Ca at 3.56 Å", "Zn1": "3 Al (2 at 2.59 and 1 at 2.85 Å), 1 Zn at 2.72 Å and 6 Ca at 3.10 to 3.43 Å", "Zn2": "1 Al at 2.59 Å, 2 Zn at 2.62 Å and 6 Ca (1 at 3.02, 2 at 3.07 and 3 at 3.23 Å)", "Al": "4 Zn (3 at 2.59 and 1 at 2.85 Å) and 6 Ca at 3.18 to 3.50 Å"}, "shortest_distances_of_other_pairs_Å": {"Al–Al": 3.73}, "lowest_mixture_of_other_formulas": [{"formula": "Ca2Zn3Al", "space_group": "P6_3/mmc", "share_of_atoms": 0.667, "formation_energy_eV_per_atom": -0.33, "structure_is_by_analogy": true}, {"formula": "CaZnAl", "space_group": "Imm2", "share_of_atoms": 0.333, "formation_energy_eV_per_atom": -0.342, "structure_is_by_analogy": true}], "energy_above_that_mixture_meV_per_atom": 21}, "notes_on_the_results": {"notes": ["The relaxed crystal is itself among the listed phases, one from Alexandria.", "No lower state came from starting with parallel spins."]}, "run_times": {"relaxation_and_ground_state": ["The learned potential PET-MAD, first guess at the structure, which DFT may not use (9 atoms): 15 s on 4 vCPUs (AMD EPYC).", "r²SCAN single point, 2 runs (9 atoms): 14 s (50 k-points, spin-polarised) and 15 s (192 k-points, light settings) on 4 vCPUs (AMD EPYC).", "r²SCAN single point, 3 runs (9 atoms): from 7 s (192 k-points, spin-polarised, light settings) to 9 s (480 k-points) on 16 vCPUs (AMD EPYC), summing to 24 s.", "r²SCAN relaxation, 2 runs (9 atoms): 12 s (192 k-points, 6 steps) and 17 s (480 k-points, 5 steps) on 16 vCPUs (AMD EPYC).", "r²SCAN single point with band energies (9 atoms, 240 k-points, bands at 314 k-points): 19 s on 16 vCPUs (AMD EPYC).", "Together these used 22 vCPU-minutes."]}}